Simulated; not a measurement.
{"formula": "LiEuIrH6", "space_group": "F-43m", "property": "band gap and magnetic moments under pressure", "method": {"name": "r²SCAN, from cells of slightly less and more volume with the shape and atoms relaxed, at 0 K", "program": "dft", "known_error": "In our tests of r²SCAN on nine mostly stiff crystals without moments, the gap's dE/d ln V was on average 1.0 eV from the measured one and its dE/dP 7 meV per GPa, though a soft crystal's error per GPa can be many times that, and those tests say nothing of a magnet's slopes."}, "notes": ["The remaining notes are on the crystal's structure and ground state.", "r²SCAN can make the volume of a compound of divalent Eu 5% too small.", "r²SCAN puts europium's filled 4f states too high, so the real gap may be much wider than r²SCAN's.", "r²SCAN can choose the wrong magnetic order, or give one to a crystal that really has none."], "caution": "Some of these results are doubtful; see the notes after them.", "structure": {"cell": {"a": 7.211}, "sites": [["Li", "4a", 0, 0, 0], ["Eu", "4b", 0.5, 0.5, 0.5], ["Ir", "4c", 0.25, 0.25, 0.25], ["H", "24g", 0.018, 0.25, 0.25]], "relaxed_in": "r²SCAN", "starting_structure": "a calculated one, made by putting other elements into a structure from the Materials Project or the Crystallography Open Database and relaxing it with the learned potential PET-OMat"}, "values": {"gap_slope_with_pressure_meV_per_GPa": -11.8, "gap_slope_with_log_volume_eV": 0.53, "least_direct_gap_slope_with_log_volume_eV": 0.53, "log_moment_slope_with_log_volume": 0.01, "hydrostatic_bulk_modulus_GPa": 45.3}, "ground_state": {"method": "r²SCAN", "program": "dft", "energy_above_hull_meV_per_atom": 0, "band_gap_eV": 0.09, "band_gap_with_spin_orbit_eV": 0.0, "magnetic_order": "ferromagnetic"}, "notes_on_the_results": {"notes": ["With 1% less and more volume (steps of 0.01 in ln V), and the shape and atoms relaxed, in the same magnetic order, the pressure changes by +0.46 and −0.44 GPa, which is a bulk modulus of 45.3 GPa.", "The r²SCAN gap changes by −5 meV when squeezed and by +6 meV when stretched, so dE/d ln V is 0.53 eV and dE/dP is −11.8 meV per GPa.", "The gap stays direct, so the least direct gap has nearly the same slope.", "The integral of the spin density's size, which is 0.79 μB per atom, changes by −0.01% when squeezed and by +0.01% when stretched, so d ln m/d ln V is 0.01. The net moment doesn't change.", "Its elastic constants give a hydrostatic bulk modulus of 42.8 GPa instead, so the modulus and any slopes are rough.", "A slope of under 1 eV in the volume is within the method's error, so even its sign is unsure.", "Spin–orbit coupling closes the gap in r²SCAN, so these values, which leave it out, may be far off."]}, "run_times": {"this_property": ["r²SCAN relaxation in a fixed cell, 3 runs (9 atoms, 1,024 k-points, spin-polarised, 3 steps): 10 to 17 s each on 16 vCPUs (Intel Xeon), summing to 40 s.", "r²SCAN single point with band energies, 3 runs (9 atoms, 1,024 k-points, bands at 96 k-points, spin-polarised): 6 to 17 s each on 16 vCPUs, summing to 36 s.", "Together these used 20 vCPU-minutes."]}}